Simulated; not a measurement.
{"formula": "TiGeSi", "space_group": "Cmcm", "property": "Raman spectrum", "method": {"name": "harmonic modes at Γ, from force constants by perturbation theory in r²SCAN", "program": "The DFT code, with our own scripts for the modes and their symmetries", "known_error": "In our tests on 8 metals, half of 23 measured Raman lines were met within 2.1%, but three were 13 to 15% off."}, "notes": ["Only a few kinds of bond are examined in naming a mode's motion, so it may also stretch others.", "The lines' areas aren't calculated.", "The k-points can move a metal's low modes far: in our tests a denser mesh raised one by half in one metal, and made a large imaginary one real in another."], "caution": "Some of these results are doubtful; see the notes after them.", "values": {"lines_allowed_by_symmetry": 9, "strongest_line_cm-1": null, "strongest_line_percent_of_area": null, "strongest_line_efficiency_1e-9_per_cm_per_sr": null, "total_efficiency_1e-9_per_cm_per_sr": null, "lines": [{"frequency_cm-1": 117, "symmetry": "B1g", "kinetic_energy_and_motion": "Ge 77%, Ti 23%"}, {"frequency_cm-1": 167, "symmetry": "B3g", "kinetic_energy_and_motion": "Ge 51%, Ti 49%; stretches Ge–Ge"}, {"frequency_cm-1": 196, "symmetry": "Ag", "kinetic_energy_and_motion": "Ge 100%; stretches Ge–Ge"}, {"frequency_cm-1": 277, "symmetry": "Ag", "kinetic_energy_and_motion": "Ti 92%"}, {"frequency_cm-1": 289, "symmetry": "B1g", "kinetic_energy_and_motion": "Ti 72%, Ge 23%"}, {"frequency_cm-1": 289, "symmetry": "Ag", "kinetic_energy_and_motion": "Si 92%"}, {"frequency_cm-1": 311, "symmetry": "B3g", "kinetic_energy_and_motion": "Ti 51%, Ge 49%"}, {"frequency_cm-1": 325, "symmetry": "B1g", "kinetic_energy_and_motion": "Si 95%; stretches Si–Si"}, {"frequency_cm-1": 327, "symmetry": "B3g", "kinetic_energy_and_motion": "Si 100%; stretches Si–Si"}], "optical_modes_by_where_symmetry_allows_them": {"Raman": "3Ag + 3B1g + 3B3g", "infrared": "2B1u + 2B2u + 2B3u"}}, "structure": {"cell": {"a": 3.575, "b": 14.085, "c": 3.608}, "sites": [["Ti", "4c", 0, 0.1088, 0.25], ["Ge", "4c", 0, 0.4366, 0.25], ["Si", "4c", 0, 0.7499, 0.25]], "relaxed_in": "r²SCAN", "starting_structure": "a calculated one from the Alexandria database"}, "ground_state": {"method": "r²SCAN", "program": "dft", "energy_above_hull_meV_per_atom": 56, "magnetic_order": "none"}, "notes_on_the_results": {"notes": ["In r²SCAN the crystal has no gap, so any laser would be in resonance.", "A separate calculation of its harmonic spectrum, by frozen waves, found no imaginary mode at its own wavevectors."]}, "run_times": {"this_property": ["r²SCAN DFPT Γ-point phonons with their ground state (6 atoms, 1,080 k-points): 9.0 min on 16 vCPUs (Intel Xeon)."]}}